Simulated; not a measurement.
{"formula": "AlN", "space_group": "F-43m", "property": "the electronic and static permittivities, Born charges and optical vibrations at Γ", "method": {"name": "the dielectric response, starting from the crystal as relaxed in r²SCAN+D3", "program": "our DFT code", "run_in": "r²SCAN+D3", "as_run": ["Our DFT code calculated the response to a field and the vibrations at Γ by perturbation theory in r²SCAN+D3, for the relaxed crystal."], "by_quantity": ["birefringence: r²SCAN+D3, of the electrons alone, at long wavelengths; in size", "refractive index: r²SCAN+D3, of the electrons alone, at long wavelengths"], "in_general": "Perturbation theory gives the electronic permittivity and, except in most magnets, the Born charges. Where it can't take the ground state's functional, another stands in. Harmonic vibrations give the ions' part. Against measurements, r²SCAN's electronic permittivity was typically 5% off (HSE06's 2%), at worst 31% high or 66% low, and the top frequency 3%. Across 120 crystals, r²SCAN's static permittivity was typically 4% off below 20, and 21% above. Our DFT code gives the electrons' response and force constants. A repeat uses VASP. Our own scripts take slopes where runs give only forces or Berry phases, impose symmetry and sum rules, find the modes, and apply Gonze and Lee's formulas."}, "notes": ["Our DFT code calculated the response to a field and the vibrations at Γ by perturbation theory in r²SCAN+D3, for the relaxed crystal."], "values": {"electronic_permittivity": 4.24, "static_permittivity": 7.9, "refractive_index": 2.059, "birefringence": 0, "lowest_optical_vibration_at_Γ_in_cm⁻¹": 673, "highest_vibration_at_Γ_without_the_longitudinal_shift_in_cm⁻¹": 673, "highest_vibration_at_Γ_with_the_longitudinal_shift_in_cm⁻¹": 920}, "structure": {"cell": {"a": 4.356}, "sites": [["Al", "4a", 0, 0, 0], ["N", "4c", 0.25, 0.25, 0.25]], "relaxed_in": "r²SCAN+D3", "starting_structure": "a calculated one from the Materials Cloud three-dimensional crystals database, as copied in the data set Massive Atomic Diversity"}, "notes_on_the_results": {"notes": ["Electronic permittivity ε∞, with the ions held: 4.24. Well below the gap and above the vibrations, the mean gives a refractive index of 2.059.", "Born charges in e, as means over directions: Al +2.54, N −2.54.", "Static permittivity, with the ions free and the cell held: 7.94. The ions' part comes from the vibration at 673 cm⁻¹, whose kinetic energy is 66% N and 34% Al.", "Optical vibrations at Γ, without the longitudinal shift, in cm⁻¹: 673* (×3). Those marked * are infrared-active. With the field that a long polar wave brings, the highest frequency in any direction is 920 cm⁻¹."]}, "run_times": {"this_calculation": ["Our DFT code, r²SCAN+D3 DFPT Γ-point phonons, permittivity and Born charges with their ground state (2 atoms, 432 k-points, 576-point k-mesh for the field's response in a reduced basis): 10 s on 4 vCPUs (Intel Xeon)."]}}